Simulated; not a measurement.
{"formula": "CsNaAgBr3", "space_group": "P2_1/m", "property": "refractive index and optical absorption", "method": {"name": "r²SCAN+rVV10 by independent particles, moved to HSE06's gap, without excitons, local fields, phonons or spin–orbit coupling", "program": "dft", "known_error": "In our tests on 54 crystals with direct gaps over 1.2 eV, it missed the refractive index measured below the gap by 3% on average, while Abbe numbers were about a quarter too high, and absorption near the edge was often only half the measured."}, "notes": ["The onsets share the error of HSE06's gap. In our tests on 80 compounds of Cu or Ag, HSE06 missed the measured gap by 0.35 eV on average, and was usually too narrow.", "The remaining notes are on the crystal's structure and ground state.", "r²SCAN+rVV10 puts Cu's and Ag's filled d levels too high, so such a compound's gap is typically 1 to 2 eV too narrow, and can close."], "caution": "Some of these results are doubtful; see the notes after them.", "values": {"refractive_index_at_long_wavelengths": 1.77, "electronic_permittivity": 3.13, "refractive_index_at_589_nm": 1.81, "refractive_index_at_589_nm_by_polarisation": {"at 8° from c": 1.8, "along b": 1.81, "nearly perpendicular to the bc plane": 1.81}, "birefringence_at_long_wavelengths": 0.012, "birefringence_at_589_nm": 0.016, "abbe_number": 27, "onset_of_direct_absorption_at_1_per_μm_eV": 3.77, "onset_above_band_gap_eV": 0.03, "onset_of_direct_absorption_at_10_per_μm_eV": 4.21, "direct_absorption_at_589_nm_per_μm": 0, "efficiency_of_an_ideal_solar_cell_0.5_μm_thick_by_direct_absorption_percent": 0.4}, "structure": {"cell": {"a": 9.264, "b": 4.419, "c": 10.129, "beta": 108.96}, "sites": [["Cs", "2e", 0.2187, 0.25, 0.2434], ["Na", "2e", 0.6618, 0.25, 0.1304], ["Ag", "2e", 0.0823, 0.25, 0.5943], ["Br", "2e", 0.1097, 0.25, 0.8638], ["Br", "2e", 0.5259, 0.25, 0.8322], ["Br", "2e", 0.7699, 0.25, 0.459]], "relaxed_in": "r²SCAN+rVV10", "starting_structure": "a calculated one from the Alexandria database"}, "ground_state": {"method": "r²SCAN+rVV10", "program": "dft", "energy_above_hull_meV_per_atom": 35, "magnetic_order": "none"}, "notes_on_the_results": {"notes": ["Every transition is moved up by 0.84 eV, which makes the least direct gap 3.73 eV, as in HSE06. That is also its band gap.", "The transition across r²SCAN+rVV10's least direct gap, at Γ, is weak: its Kane energy 2|p|²/m is 0.98 eV, as a mean over polarisations. The first transition at that point whose mean Kane energy is 1 eV or more lies 0.03 eV higher.", "Some polarisation reaches 1 per μm at 3.74 eV, and at 4.04 eV all of them do, a spread of 0.30 eV. The first polarisation lies along b and the last at 26° from c, 90° apart.", "Up to 11 eV, the mean ε₂, smoothed by 0.1 eV, has peaks of 0.85 at 4.3 eV and 4.3 at 9.0 eV.", "Spin–orbit coupling, which is left out, narrows the band gap by 0.09 eV, and may move the onsets by as much."]}, "run_times": {"this_property": ["HSE06 single point with band energies (12 atoms, 30 k-points, bands at 6 k-points): 17 s on 16 vCPUs (AMD EPYC).", "r²SCAN+rVV10 single point with independent-particle optics (12 atoms, 48 k-points, 126 bands, k·p interpolation between the k-points): 42 s on 4 vCPUs (AMD EPYC).", "r²SCAN+rVV10 single point with independent-particle optics (12 atoms, 48 k-points, 1 k-point for the optics, 28 empty bands): 26 s on 4 vCPUs (AMD EPYC).", "Together these used 9.1 vCPU-minutes."]}}